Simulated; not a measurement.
{"formula": "MoCrPt14", "space_group": "P4/mmm", "property": "magnetic ground state among collinear orders", "method": {"name": "r²SCAN", "program": "dft", "known_error": "On metals of V to Ni other than oxides and halides in our tests, it told rightly whether a magnet has a net moment or is an antiferromagnet in 82 of 96, made strong magnets' net moments 14% too large on average, and gave moments to 13 of 22 that have no magnetic order. Its competing phases and elements may have used any of our builds. Put on one zero, their energies agreed within 0.13 meV per atom in nine of ten, but about one magnetic run in fifty ended in another state."}, "notes": ["The moments are spins alone, and a site's is that within a sphere whose radius is about 0.4 of its atom's shortest bond.", "The values with spin–orbit coupling rest on a further run, with no atom moved and the spins started along c. All the others leave it out.", "r²SCAN puts the magnetic metals Cr, Fe and Co too low in energy beside many of their compounds, so one that has been made can seem unstable, most of all where that element is among its competing phases.", "Plain r²SCAN's moments in the antiferromagnetic metals that we tested were about right where the measured ones are large, but 1 to 2 μB too high where those are about 2 μB or less. Plain r²SCAN also gives moments, small or large, to many metals that have no magnetic order."], "caution": "Some of these results are doubtful; see the notes after them.", "values": {"magnetic_order": "antiferromagnetic", "kind_of_order_is_decided_in_this_method": false, "net_moment_μB_per_formula_unit": 0.0, "site_moments_μB": {"Cr": [3.01, -3.01]}, "with_spin_orbit": {"sizes_of_spin_moments_μB": {"Cr": 3.02}}, "without_it_on_the_same_k_points": {"sizes_of_spin_moments_μB": {"Cr": 3.0}}, "list_of_orders": [{"order": "the ground state's order (spins opposed in all of the Cr–Cr pairs at 5.54 Å and none at 7.89 Å)", "energy_meV_per_magnetic_atom": -4.7}, {"order": "spins opposed in none of the Cr–Cr pairs at 5.54 Å and all at 7.89 Å", "energy_meV_per_magnetic_atom": -3.0}, {"order": "parallel spins", "energy_meV_per_magnetic_atom": 0}, {"order": "spins opposed in all of the Cr–Cr pairs at 5.54 Å and all at 7.89 Å", "energy_meV_per_magnetic_atom": 2.6}]}, "structure": {"cell": {"a": 5.542, "c": 7.889}, "sites": [["Mo", "1a", 0, 0, 0], ["Cr", "1c", 0.5, 0.5, 0], ["Pt", "1b", 0, 0, 0.5], ["Pt", "1d", 0.5, 0.5, 0.5], ["Pt", "2e", 0, 0.5, 0.5], ["Pt", "2f", 0, 0.5, 0], ["Pt", "8r", 0.2497, 0.2497, 0.2415]], "relaxed_in": "r²SCAN", "starting_structure": "a calculated one from the Alexandria database"}, "ground_state": {"method": "r²SCAN", "program": "dft", "energy_above_hull_meV_per_atom": 13}, "notes_on_the_results": {"notes": ["By their coarse meshes of k-points, the list's energies can be several meV off.", "The magnetic order is undecided, since the lowest states are too close to rank with confidence. One of them has a net moment of 2.8 μB per formula unit, and the values are for another. Spins are opposed in all of the Cr–Cr pairs at 5.54 Å and in none at 7.84 Å. The spins form alternating (110) layers, 3.9 Å apart.", "This is the lowest state found from six collinear starts. The list's distances and energies, per Cr, are from rougher runs with fewer k-points, on the structure relaxed from parallel spins. With the two compared states relaxed and with the full k-points, this state lies 2.6 meV per Cr below parallel spins. The list leaves out further states, from +3.9 up."]}}